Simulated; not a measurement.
{"series": "Knocking F, kicked with any ligands of its own, off bare TiN(100), along the normal, after a modification (1 in the cell, or 1.4 per nm²)", "what_changes": "the modifier, and with it the site", "about": "These values are gathered from the members' own records, and the series may have further members that aren't given here. A pair of members is compared in the methods that have both. The methods disagree on it if two put it in opposite orders, each by more than any stated margin, and it's otherwise too close to tell if one is within that margin. Signs are counted likewise. A percentage is null where the mean size is within the margin. Agreement between methods doesn't show that they're right.", "quantities": [{"quantity": "the least kick that takes it off, in eV", "methods_and_checks": ["Molecular dynamics in r²SCAN in VASP, on few k-points, with each threshold found to within 3%. Where surfaces are compared, each has one site, chosen for its few bonds to the host, and beside a foreign atom if any is. It needn't be the easiest site. A group's atoms all get the same velocity, and the threshold for a recoil of just one of them could be quite different. A sample was searched again in other functionals. Three thresholds in r²SCAN were checked against electron-beam damage. A threshold's largest part is the energy to free an atom, which was checked by 24 elements' cohesive energies, without zero-point or spin–orbit terms. In r²SCAN those are a mean of 0.36 eV (6%) off, and the differences between elements 0.51 eV (25%), of which 94% have the right sign. The three thresholds meet the marks that were set beforehand, and those differences miss theirs, of 20%. Neither check has a surface of this sort, so it's unchecked."], "members": [{"member": "N replaced by 3 F: F from atom 63, with 1 bond to Ti", "note": "Its own record lists doubts.", "r²SCAN": 6.23}, {"member": "added F: F from atom 64, with 1 bond to Ti", "note": "Its own record lists doubts.", "r²SCAN": 6.2}]}, {"quantity": "the frozen removal energy, in eV", "methods_and_checks": ["In VASP, on few k-points. The energy to take the kicked atoms far away with every atom frozen, theirs and the slab's, as single points on the r²SCAN structure. The slab and the free atoms are each neutral, and each the lowest that a few starting spins led to. The other methods start from r²SCAN's electronic states, and only rVV10 has long-range dispersion. Nothing relaxes, so it's more than a desorption energy. It can't be measured."], "members": [{"member": "N replaced by 3 F: F from atom 63, with 1 bond to Ti", "note": "Its own record lists doubts.", "r²SCAN": 6.11, "r²SCAN+rVV10": 6.16, "PBEsol": 6.25, "RPBE": 5.73}, {"member": "added F: F from atom 64, with 1 bond to Ti", "note": "Its own record lists doubts.", "r²SCAN": 6.12, "r²SCAN+rVV10": 6.16, "PBEsol": 6.26, "RPBE": 5.75}], "agreement": {"margin": 0.1, "all methods": {"on_each_member's_sign": {"agree": 2, "disagree": 0}, "on_each_pair's_order": {"agree": 0, "disagree": 0, "too_close_to_tell": 1}}, "r²SCAN+rVV10 against r²SCAN": {"on_each_member's_sign": {"agree": 2, "disagree": 0}, "on_each_pair's_order": {"agree": 0, "disagree": 0, "too_close_to_tell": 1}, "mean_difference": 0.045, "mean_absolute_difference_as_percent_of_the_mean_size": 0.7, "mean_absolute_difference_in_changes_between_members_as_percent_of_their_mean_size": null}, "PBEsol against r²SCAN": {"on_each_member's_sign": {"agree": 2, "disagree": 0}, "on_each_pair's_order": {"agree": 0, "disagree": 0, "too_close_to_tell": 1}, "mean_difference": 0.14, "mean_absolute_difference_as_percent_of_the_mean_size": 2.3, "mean_absolute_difference_in_changes_between_members_as_percent_of_their_mean_size": null}, "RPBE against r²SCAN": {"on_each_member's_sign": {"agree": 2, "disagree": 0}, "on_each_pair's_order": {"agree": 0, "disagree": 0, "too_close_to_tell": 1}, "mean_difference": -0.375, "mean_absolute_difference_as_percent_of_the_mean_size": 6.1, "mean_absolute_difference_in_changes_between_members_as_percent_of_their_mean_size": null}}}]}